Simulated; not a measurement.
{"formula": "TiS5", "space_group": "Cmcm", "property": "Bader charges", "method": {"name": "r²SCAN+rVV10, with Bader's analysis of the density", "program": "our DFT code", "known_error": "In our tests on over 100 crystals, our DFT code's and VASP's mean charges of an element differed by 0.01 e in the median, and by about 0.3 e at most, in perchlorates, where our DFT code's match a calculation with all the electrons."}, "notes": ["Sites are numbered by element in the order of the structure's list, and are given only where an element's atoms differ by 0.05 e or more.", "A Bader charge is not an oxidation state: in a salt it's usually smaller, and in an alloy it also counts how the atoms share the space.", "Our own script averages the atoms' charges, and gives any maximum of the density on a bond between two like atoms of a non-metal or metalloid to those atoms.", "Electrons between the atoms, as in an electride, count as an atom's unless the density has a maximum there."], "caution": "The crystal's structure or ground state is in some doubt; see the notes after the results.", "structure": {"cell": {"a": 3.345, "b": 12.825, "c": 11.354}, "sites": [["Ti", "4c", 0, 0.1802, 0.25], ["S", "4c", 0, 0.8197, 0.25], ["S", "8f", 0, 0.2794, 0.0581], ["S", "8f", 0, 0.436, 0.6595]], "relaxed_in": "r²SCAN+rVV10", "starting_structure": "a calculated one from the Open Quantum Materials Database"}, "values": {"mean_charges_e": {"Ti": 1.76, "S": -0.35}, "charges_of_unlike_sites_e": {"S1": -0.68, "S2": -0.12, "S3": -0.42}, "mean_basin_volumes_Å3": {"Ti": 8.5, "S": 22.5}}, "ground_state": {"method": "r²SCAN+rVV10", "program": "our DFT code", "energy_above_hull_meV_per_atom": 103, "magnetic_order": "none"}, "notes_on_the_results": {"notes": ["The remaining notes are on the crystal's structure and ground state.", "The ground state's bands, in r²SCAN+rVV10, touch or overlap only slightly, and that functional can close a real gap."]}, "run_times": {"this_property": ["Our DFT code, r²SCAN+rVV10 single point with Bader charges (12 atoms, 180 k-points): 26 s on 4 vCPUs (AMD EPYC)."]}}